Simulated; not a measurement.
{"formula": "BaLa4Ti4O15", "space_group": "P-3c1", "property": "Bader charges", "method": {"name": "r²SCAN, with Bader's analysis of the density", "program": "our DFT code", "known_error": "In our tests on over 100 crystals, our DFT code's and VASP's mean charges of an element differed by 0.01 e in the median, and by about 0.3 e at most, in perchlorates, where our DFT code's match a calculation with all the electrons."}, "notes": ["Sites are numbered by element in the order of the structure's list, and are given only where an element's atoms differ by 0.05 e or more.", "A Bader charge is not an oxidation state: in a salt it's usually smaller, and in an alloy it also counts how the atoms share the space.", "Our own script averages the atoms' charges, and gives any maximum of the density on a bond between two like atoms of a non-metal or metalloid to those atoms.", "The remaining notes are on the crystal's structure and ground state.", "In a wide-gap oxide of Ti, V, Nb, Ta, Mo or W, the gap in r²SCAN is typically 0 to 15% below the measured edge of absorption, by our tests."], "values": {"mean_charges_e": {"Ba": 1.56, "La": 2.17, "Ti": 2.31, "O": -1.3}, "charges_of_unlike_sites_e": {"O1": -1.32, "O2": -1.26, "O3": -1.32}, "mean_basin_volumes_Å3": {"Ba": 19.8, "La": 17.4, "Ti": 6.9, "O": 12.1}}, "structure": {"cell": {"a": 5.586, "c": 22.044}, "sites": [["Ba", "2a", 0, 0, 0.25], ["La", "4d", "1/3", "2/3", 0.0401], ["La", "4d", "1/3", "2/3", 0.3579], ["Ti", "4c", 0, 0, 0.0889], ["Ti", "4d", "1/3", "2/3", 0.1977], ["O", "6f", 0.4764, 0, 0.25], ["O", "12g", 0.1054, 0.3392, 0.4476], ["O", "12g", 0.1161, 0.3423, 0.6471]], "relaxed_in": "r²SCAN", "starting_structure": "a calculated one from the Alexandria database"}, "ground_state": {"method": "r²SCAN", "program": "our DFT code", "energy_above_hull_meV_per_atom": 20, "magnetic_order": "none"}, "notes_on_the_results": {"notes": ["The remaining notes are on the crystal's structure and ground state.", "Another structure of this formula, one from the Materials Project in space group P3c1, lies 9 meV per atom below the crystal."]}, "run_times": {"this_property": ["Our DFT code, r²SCAN single point with Bader charges (48 atoms, 98 k-points): 50 s on 16 vCPUs (Intel Xeon)."]}}